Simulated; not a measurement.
{"formula": "Mo2Co3Ir3", "space_group": "Pm", "property": "Bader charges", "method": {"name": "r²SCAN, with Bader's analysis of the density", "program": "our DFT code", "known_error": "In our tests on over 100 crystals, our DFT code's and VASP's mean charges of an element differed by 0.01 e in the median, and by about 0.3 e at most, in perchlorates, where our DFT code's match a calculation with all the electrons."}, "notes": ["Sites are numbered by element in the order of the structure's list, and are given only where an element's atoms differ by 0.05 e or more.", "A Bader charge is not an oxidation state: in a salt it's usually smaller, and in an alloy it also counts how the atoms share the space.", "Our own script averages the atoms' charges, and gives any maximum of the density on a bond between two like atoms of a non-metal or metalloid to those atoms.", "Electrons between the atoms, as in an electride, count as an atom's unless the density has a maximum there.", "The values leave out spin–orbit coupling.", "The remaining notes are on the crystal's structure and ground state.", "r²SCAN puts the magnetic metals Cr, Fe and Co too low in energy beside many of their compounds, so one that has been made can seem unstable, most of all where that element is among its competing phases.", "r²SCAN can give a metal moments that are too large, or that the real one lacks, and can choose the wrong order."], "structure": {"cell": {"a": 5.317, "b": 4.269, "c": 5.334, "beta": 119.45}, "sites": [["Mo", "1a", 0, 0, 0], ["Mo", "1b", 0.3208, 0.5, 0.6617], ["Co", "1a", 0.4804, 0, 0.9888], ["Co", "1a", 0.9883, 0, 0.4945], ["Co", "1b", 0.3277, 0.5, 0.1524], ["Ir", "1a", 0.483, 0, 0.4821], ["Ir", "1b", 0.8195, 0.5, 0.16], ["Ir", "1b", 0.8372, 0.5, 0.66]], "relaxed_in": "r²SCAN", "starting_structure": "a calculated one from the Open Quantum Materials Database"}, "values": {"mean_charges_e": {"Mo": 1.0, "Co": 0.11, "Ir": -0.78}, "charges_of_unlike_sites_e": {"Co1": 0.08, "Co2": 0.15, "Co3": 0.11, "Ir1": -0.82, "Ir2": -0.82, "Ir3": -0.7}, "mean_basin_volumes_Å3": {"Mo": 12.2, "Co": 10.5, "Ir": 16.5}}, "ground_state": {"method": "r²SCAN", "program": "our DFT code", "energy_above_hull_meV_per_atom": 70, "magnetic_order": "antiferromagnetic"}, "run_times": {"this_property": ["Our DFT code, r²SCAN single point with Bader charges (16 atoms, 420 k-points, spin-polarised): 1.9 min on 16 vCPUs (AMD EPYC)."]}}